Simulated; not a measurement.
{"formula": "Li2HPO3·H2O", "space_group": "P2_1/c", "property": "point defect", "of": {"defect": "S on O's site", "site": ["O", "4e", 0.2623, 0.1378, 0.2473]}, "method": {"name": "r²SCAN+rVV10 supercell at one k-point, searched from several starting structures in PBEsol, corrected for its size, and set against HSE06's band edges", "program": "VASP 6.6.1, with our DFT code for the band edges and the permittivity, and pydefect 0.10.1 for the correction"}, "notes": ["An electron that might trap itself beside it wasn't sought. Only the nearest neighbours are listed, so longer bonds may be left out.", "The remaining notes are on the crystal's structure and ground state.", "The gap in r²SCAN+rVV10 is typically 20 to 30% too narrow, by our tests."], "caution": "Some of these results are doubtful; see the notes after them.", "values": {"stable_charges": null, "transition_levels": null, "formation_energy_with_fermi_level_at_valence_band_top_eV": null, "formation_energy_with_fermi_level_in_mid_gap_eV": null}, "structure": {"cell": {"a": 4.985, "b": 8.975, "c": 16.646, "beta": 93.41}, "sites": [["Li", "4e", 0.1771, 0.1478, 0.0468], ["Li", "4e", 0.1887, 0.6796, 0.6114], ["Li", "4e", 0.3047, 0.6686, 0.9461], ["Li", "4e", 0.3069, 0.1569, 0.4399], ["H", "4e", 0.0755, 0.7358, 0.2511], ["H", "4e", 0.2271, 0.0111, 0.8078], ["H", "4e", 0.2271, 0.0632, 0.288], ["H", "4e", 0.3062, 0.0225, 0.6818], ["H", "4e", 0.2884, 0.0802, 0.1984], ["H", "4e", 0.3886, 0.7341, 0.2426], ["P", "4e", 0.2002, 0.0113, 0.602], ["P", "4e", 0.3023, 0.0019, 0.8905], ["O", "4e", 0.1054, 0.5066, 0.8952], ["O", "4e", 0.18, 0.6394, 0.4222], ["O", "4e", 0.185, 0.1425, 0.9276], ["O", "4e", 0.2238, 0.7112, 0.7281], ["O", "4e", 0.2623, 0.1378, 0.2473], ["O", "4e", 0.3021, 0.1481, 0.5581], ["O", "4e", 0.3106, 0.6331, 0.0671], ["O", "4e", 0.3907, 0.0002, 0.1028]], "relaxed_in": "r²SCAN+rVV10", "starting_structure": "a calculated one from the Materials Project"}, "ground_state": {"method": "r²SCAN+rVV10", "program": "our DFT code", "energy_above_hull_meV_per_atom": 18, "magnetic_order": "none"}, "notes_on_the_results": {"notes": ["Charges from +2 to −2 were calculated, in a supercell of 160 atoms whose images lie 10.0 Å apart. There, at one mean-value k-point, away from Γ, VASP relaxed 16 defect structures with PBEsol, and then, with r²SCAN+rVV10, the best at each charge that the defect held. A relaxation stops, often at its first step in the second functional, once it is predicted to gain under 4 meV more in the first or 8 meV in the second, and that gain is counted. One that runs out of steps may have up to 50 meV left. The size correction (after Kumagai and Oba) uses a static permittivity of 4.0 to 5.9 by axis. Of three sites it is on the one that is lowest at a charge of 0, by 0.47 and 0.85 eV in PBEsol. Its other charges were started only there, and on another site its levels may differ. Of the eight sites that O has, only three were calculated.", "The band edges are HSE06's, by our DFT code, 7.9 eV apart. Aligned by the mean electrostatic potential, HSE06's valence-band top lies 0.72 eV below r²SCAN+rVV10's, and its conduction-band bottom 0.39 eV above r²SCAN+rVV10's, whose gap is 6.81 eV with the supercell's settings. Unless it is said below, a deep level stays put while those edges move, so its depth changes by that edge's shift.", "The defect's levels aren't settled, since at a charge of 0 a run didn't finish or didn't settle, and at a charge of +2 the whole cell rearranged. Started from the same rearrangement, the perfect supercell gains nothing that matters in PBEsol, so the rearrangement is the defect's own, and reaches too far for this cell.", "The study goes on without counting those runs of the defect, so none of the numbers below is settled. That leaves no calculated state at a charge of +2, though one there may be stable. It may lie far lower, so any formation energy below may be far too high, and any charge beyond those that were calculated is a guess. As the Fermi level rises through the gap, the defect's charge goes from +1 to 0, then −2. (+1/0) lies 1.13 eV above the valence-band top and 6.78 eV below the conduction-band bottom. (0/−2) lies 5.75 eV above the valence-band top and 2.17 eV below the conduction-band bottom. It takes more than one electron at once (negative U), and there the charge −1 lies 0.81 eV higher.", "At a charge of 0, it has 2 H at 1.36 Å, where O had 2 H at 0.98 Å, and lies 0.4 Å off the site. At a charge of +1, with one unpaired electron and 80% of the atoms' spin on one S, it has 1 H at 1.38 Å, where O had 2 H at 0.98 Å (of which 1 H is now 1.98 Å away), and lies 0.3 Å off the site, and 3 H atoms have moved 0.8 to 1.0 Å away from the defect's site. At a charge of −2, it has 1 H at 1.34 Å, where O had 2 H at 0.98 Å (of which 1 H is now 4.17 Å away), and lies 0.6 Å off the site, and one H atom has moved 2.9 Å away from the defect's site.", "Formation energy, not settled: 0.05 eV with the Fermi level in mid-gap (−1.08 eV at the valence-band top and −4.28 eV at the conduction-band bottom), with chemical potentials, counted from the elements at 0 K, of −0.53 eV for S and −3.30 eV for O, in equilibrium with solid Li₃PO₄ from the Materials Project, solid LiH₂PO₄ from the Materials Project, solid H₂S from the Materials Project and solid PH₃S from our own calculations. By these energies the crystal can't form from H₂ and O₂ at 1000 K and 1 bar (−0.71 eV for H and −1.10 eV for O), so, of the growths that its competing phases allow, the one that needs the least of those gases is taken, whether or not it is the best. Where the energy is below zero, the defect would form until it had moved the Fermi level. These energies put the crystal 17 meV per atom above its competing phases of other formulas, which is within the functional's error, so it is taken as level with them, which narrows the chemical potentials' range or fixes them.", "At a charge of +1 the defect can capture an electron from the conduction-band bottom, which frees 6.78 eV. Its luminescence isn't settled, since its levels aren't, so these numbers are only for information. The atoms then move, by 3.5 amu^½ Å in mass-weighted distance, and give 1.98 eV to phonons, so the emission peaks at 4.80 eV. Of that relaxation, 0.32 eV is the correction for the cell's size, mostly for the ions' polarisation beyond it. The motion and its forces are only those within the cell. By the forces that set off that motion, the phonons' mean energy is 94 meV, and so the Huang–Rhys factor is 21. That makes the band 1.01 eV wide at half its height in the cold, and 1.04 eV at 300 K. The two states' parabolas cross 2.9 eV up, which is the classical barrier to capture without light. Any error in HSE06's gap passes into these energies.", "At a charge of +2 and 0 at least one starting structure didn't settle, or rearranged the whole cell, and is left out.", "These further numbers aren't settled. A state at a charge of +2 isn't counted, since the whole cell rearranged. If it is counted, then by r²SCAN+rVV10's own states, at +2, +1, 0, −1 and −2, (+2/0) lies 2.55 eV above the valence-band top."], "on_the_method": {"known_error": "This sort of defect wasn't checked systematically, but donors' levels deeper than 0.1 eV were 0.4 eV from measured ones on average, and anion vacancies' 0.6 eV; formation energies were 0.5 eV off for Schottky and Frenkel pairs, nearly all in halides, and a like calculation of neutral oxygen vacancies was 0.8 eV off."}}, "run_times": {"this_property": ["Our DFT code, r²SCAN single point, 2 runs (80 atoms): 9 s (16 k-points) and 26 s (60 k-points) on 16 vCPUs (AMD EPYC).", "Our DFT code, r²SCAN single point with band energies, 3 runs (80 atoms): from 11 s (16 k-points, bands at 5 k-points) to 33 s (16 k-points, bands at 44 k-points) on 16 vCPUs (AMD EPYC), summing to 57 s.", "Our DFT code, HSE06 single point with band energies (80 atoms, 8 k-points, bands at 2 k-points): 3.5 min on 32 vCPUs (AMD EPYC).", "Our DFT code, r²SCAN DFPT Γ-point phonons, permittivity and Born charges with their ground state (80 atoms, 16 k-points, further k-points of its own for the field's response): 4.7 min on 16 vCPUs (AMD EPYC).", "pydefect, finite-size charge corrections, 20 runs: 2 to 4 s each on 4 vCPUs, summing to 63 s.", "Its runs, timed or not, include those on the perfect crystal, and any on an element, but not those behind its hull of competing phases."]}}